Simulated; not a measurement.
{"material": "amorphous Ge₃₆As₂₅Te₃₉", "family": "selector and phase-change alloys", "design": {"base": "Ge", "second": "Te", "second_percent": 39, "third": "As", "third_percent": 25, "fourth": null, "fourth_percent": 0}, "nominal_atomic_percent": {"As": 25.0, "Ge": 36.0, "Te": 39.0}, "method": "One cell of this glass, which learned potentials quenched from the melt and DFT then relaxed. One cell's values scatter about the glass's. The melts were cooled under a load, which was chosen to bring six trial glasses near their measured densities. So fast a quench leaves more disorder than a real glass has, and the composition may really crystallise or unmix. VASP then calculated the cells in r²SCAN+rVV10 at one k-point, without spin. A cell counts as relaxed if no force is over 0.15 eV/Å. A learned potential proposes how the ions follow a strain or a field, and directions in which it slides are pinned. That can leave one cell's modulus a fifth too high. The moduli are Voigt's averages, an upper bound. Neighbours are counted within 0.4 Å of the sum of their covalent radii but not across four-membered rings, and their means are over the atoms. The mean bond length averages each kind of bond's median. The formation energy is from the elements' crystals and molecules, whose runs had their own cutoff and k-meshes, with no correction. The electrons' responses are plain r²SCAN's. The spectrum is of independent electrons on a finer mesh, with the empty bands raised by HSE06's shift. Tauc's line is fitted where α is 100,000 to 400,000 per cm. The index is at 1550 nm, from that spectrum alone. The index leaves out the defects' absorption, below the Tauc gap or under 0.25 eV in r²SCAN. A nearly gapless cell's index can be a fifth from the others'.", "check_against_measurements": {"summary": "Against measurements on chalcogenide films and glasses, this method's mean error, and its root-mean-square error in a change, were: density 3% low and 4% (32 cases, and 1 with no value); Young's modulus 14% low and 20% (32 cases); index 7% high and 11% (18 cases); dielectric constant κ 4% high and 24% (8 cases, and 2 with no value); Tauc gap 22% low and 29% (27 cases). Over amorphous materials of all sorts, they were 1% high and 2% for 50 bond lengths, and 1% high and 13% for 53 coordination numbers. Between like materials the Tauc gap did no better than predicting no change. There were too few cases to judge dielectric constant κ. No formation energy or thermal conductivity was compared.", "properties": {"density": {"bar": "met", "least_change_taken_as_resolved": "10%"}, "Young's modulus": {"bar": "missed, with an error in a change of 20%, against a bar of 13% and 44% for predicting no change", "least_change_taken_as_resolved": "22%"}, "refractive index": {"bar": "missed, with an error in a change of 11%, against a bar of 3.5% and 22% for predicting no change", "least_change_taken_as_resolved": "13%"}, "mean bond length": {"bar": "missed, with an error in a change of 2.7% among films, against a bar of 2% and 22% for predicting no change", "least_change_taken_as_resolved": "4%"}, "mean coordination number": {"bar": "missed, with an error in a change of 13% (15% among films), against a bar of 10% and 69% for predicting no change", "least_change_taken_as_resolved": "17%"}}, "failed": {"Tauc gap, between like materials": "an error in a change of 29%, against a bar of 9% and 24% for predicting no change"}}, "atoms_in_the_cell": {"As": 26, "Ge": 37, "Te": 40}, "density_g_per_cm3": 5.288, "youngs_modulus_gpa": 27.596, "mean_coordination": 3.01, "mean_bond_length_angstrom": 2.615, "formation_energy_ev_per_atom": 0.079, "static_dielectric_constant": 24.921, "refractive_index": 4.658, "tauc_gap_ev": 0.489, "bulk_modulus_gpa": 22.373, "shear_modulus_gpa": 10.659, "electronic_dielectric_constant": 15.915, "hse06_gap_between_levels_at_gamma_ev": 0.777, "failures": [], "structure_from_the_learned_potential": {"cubic_cell_side_angstrom": 14.511, "positions_angstrom": {"As": [[6.221, 2.458, 9.621], [7.391, 4.466, 6.722], [0.292, 7.061, 3.732], [10.99, 8.599, 12.039], [10.682, 11.996, 13.036], [1.968, 3.878, 13.939], [13.259, 14.035, 13.577], [11.563, 13.693, 5.46], [5.879, 2.524, 7.098], [9.578, 3.103, 13.238], [2.579, 7.706, 12.094], [0.082, 1.926, 5.058], [1.931, 13.03, 12.498], [11.597, 6.239, 5.609], [10.976, 12.335, 10.582], [9.684, 9.81, 13.733], [3.126, 1.936, 0.42], [10.491, 2.76, 5.37], [8.219, 0.962, 9.604], [13.833, 9.32, 4.264], [12.103, 8.859, 2.504], [13.537, 1.704, 0.299], [10.944, 2.088, 11.403], [9.727, 3.003, 9.427], [0.752, 12.989, 0.167], [0.035, 14.248, 11.418]], "Ge": [[7.61, 0.737, 7.201], [3.563, 9.578, 13.432], [8.673, 8.222, 7.343], [12.29, 1.334, 4.429], [6.611, 12.255, 12.896], [12.568, 9.2, 8.57], [5.842, 5.218, 4.982], [10.325, 5.572, 13.686], [8.972, 12.854, 1.539], [0.183, 2.826, 10.05], [13.419, 12.133, 10.733], [12.436, 6.562, 3.317], [7.317, 4.585, 10.589], [3.652, 13.475, 6.32], [1.12, 0.715, 1.176], [3.588, 0.298, 13.027], [2.949, 11.507, 4.991], [3.412, 4.0, 11.908], [10.665, 9.984, 10.045], [3.062, 7.621, 4.123], [9.418, 0.515, 5.466], [11.928, 0.904, 2.007], [11.401, 2.372, 7.655], [3.194, 3.637, 3.255], [5.955, 4.411, 0.089], [7.327, 9.834, 12.953], [0.191, 8.21, 12.25], [12.351, 8.555, 6.168], [7.093, 11.647, 4.719], [4.641, 10.245, 11.178], [4.154, 1.798, 10.984], [6.658, 8.643, 10.874], [10.013, 9.123, 3.713], [11.631, 5.454, 9.773], [0.988, 7.358, 1.349], [9.142, 4.226, 2.7], [1.278, 0.31, 3.637]], "Te": [[13.794, 7.267, 9.857], [2.448, 9.244, 6.192], [11.623, 12.797, 2.096], [9.306, 6.696, 11.331], [8.146, 10.276, 9.265], [3.102, 5.694, 1.087], [2.144, 13.601, 8.417], [6.24, 3.409, 3.228], [0.617, 12.369, 4.151], [13.655, 6.724, 14.114], [6.391, 9.205, 6.317], [4.837, 11.262, 3.246], [1.949, 4.918, 9.98], [13.464, 3.982, 7.878], [5.282, 12.712, 10.702], [1.918, 9.769, 1.096], [5.033, 13.315, 0.194], [3.261, 5.225, 5.556], [8.101, 5.913, 0.761], [2.566, 1.824, 8.779], [13.788, 10.563, 12.836], [9.199, 6.729, 4.619], [7.813, 14.407, 3.52], [0.445, 3.663, 3.159], [2.687, 9.132, 9.888], [6.511, 6.146, 8.521], [11.813, 4.538, 1.874], [12.591, 4.1, 11.916], [12.301, 14.465, 7.878], [9.533, 1.732, 1.148], [14.133, 11.244, 8.37], [6.122, 13.06, 7.15], [6.006, 7.708, 3.999], [5.692, 8.77, 0.188], [3.7, 0.868, 4.481], [8.189, 10.261, 2.37], [8.732, 13.76, 12.957], [5.369, 5.732, 12.173], [10.349, 10.283, 6.018], [7.049, 2.327, 13.204]]}}, "structure_relaxed_by_dft": {"cubic_cell_side_angstrom": 14.516, "positions_angstrom": {"As": [[5.957, 2.472, 9.698], [7.299, 4.515, 6.888], [0.295, 7.079, 3.668], [10.996, 8.472, 11.954], [10.969, 11.896, 13.09], [1.927, 3.666, 14.101], [13.377, 14.095, 13.512], [11.427, 13.757, 5.583], [5.744, 2.567, 7.172], [9.392, 3.202, 13.186], [2.81, 7.998, 11.835], [0.006, 1.829, 5.219], [2.151, 13.099, 12.675], [11.646, 6.156, 5.521], [11.128, 12.326, 10.641], [9.852, 9.754, 13.732], [3.12, 1.811, 0.633], [10.383, 2.822, 5.341], [8.046, 1.084, 9.685], [13.771, 9.296, 4.252], [12.085, 8.888, 2.473], [13.596, 1.72, 0.297], [10.845, 2.285, 11.375], [9.491, 3.159, 9.441], [0.739, 12.946, 0.2], [0.3, 14.285, 11.457]], "Ge": [[7.47, 0.771, 7.26], [3.647, 9.836, 13.419], [8.713, 8.104, 7.369], [12.205, 1.339, 4.44], [6.85, 12.354, 13.019], [12.699, 9.259, 8.53], [5.864, 5.143, 4.978], [10.033, 5.685, 13.741], [9.097, 12.722, 1.546], [0.112, 2.814, 9.943], [13.623, 12.173, 10.708], [12.453, 6.55, 3.18], [7.07, 4.596, 10.648], [3.583, 13.447, 6.325], [1.064, 0.64, 1.281], [3.951, 0.346, 13.23], [2.882, 11.393, 5.102], [3.284, 3.675, 11.963], [10.788, 9.983, 10.025], [3.133, 7.605, 4.098], [9.295, 0.574, 5.524], [11.919, 0.91, 1.975], [11.196, 2.516, 7.654], [3.084, 3.613, 3.225], [5.758, 4.068, 0.083], [7.486, 9.92, 12.985], [0.403, 8.237, 12.116], [12.359, 8.485, 6.166], [7.083, 11.529, 4.739], [4.82, 10.534, 11.181], [3.791, 1.43, 10.73], [6.808, 8.655, 10.973], [9.988, 9.039, 3.703], [11.859, 5.773, 9.659], [1.075, 7.354, 1.299], [9.092, 4.097, 2.754], [1.148, 0.217, 3.73]], "Te": [[14.18, 7.365, 9.674], [2.408, 9.095, 6.246], [11.749, 12.757, 2.036], [9.066, 6.783, 11.259], [8.267, 10.207, 9.196], [3.15, 5.611, 1.145], [1.866, 13.986, 8.169], [6.361, 3.112, 3.498], [0.585, 12.256, 4.169], [13.845, 6.707, 13.965], [6.409, 9.096, 6.296], [4.764, 11.074, 3.365], [1.856, 4.933, 10.127], [13.309, 4.124, 7.867], [5.716, 12.968, 10.739], [2.033, 9.734, 1.14], [5.265, 13.181, 0.393], [3.262, 5.202, 5.515], [7.822, 5.685, 0.847], [2.308, 2.25, 8.343], [13.853, 10.509, 12.773], [9.236, 6.625, 4.609], [7.925, 14.371, 3.417], [0.327, 3.608, 3.328], [2.694, 9.782, 9.896], [6.257, 6.206, 8.597], [11.752, 4.665, 1.62], [12.537, 4.268, 11.84], [12.175, 0.113, 7.928], [9.495, 1.778, 1.097], [14.18, 11.384, 8.245], [6.057, 13.023, 7.133], [6.095, 7.6, 3.919], [5.766, 8.753, 0.075], [3.652, 0.676, 4.381], [8.196, 10.198, 2.342], [9.065, 13.741, 13.095], [5.135, 5.543, 12.31], [10.329, 10.183, 6.028], [6.958, 2.092, 13.102]]}}, "run_times": ["melt and quench on a learned NEP in LAMMPS, and an anneal on PET-MAD-S 1.6, 6 runs (97 to 103 atoms): 1,156 to 1,306 s each on 4 vCPUs (AMD EPYC).", "r²SCAN+rVV10 relaxation in VASP, 6 runs (97 to 103 atoms): 734 to 2,142 s each on 16 vCPUs (AMD EPYC, Intel Xeon).", "r²SCAN response to a field in VASP, 3 runs (97 to 103 atoms): 2,105 to 2,294 s each on 16 vCPUs (AMD EPYC, Intel Xeon).", "r²SCAN+rVV10 force constants in VASP, 3 runs (97 to 103 atoms): 524 to 556 s each on 16 vCPUs (AMD EPYC, Intel Xeon).", "r²SCAN+rVV10 elastic constants in VASP, 6 runs (97 to 103 atoms): 951 to 1,643 s each on 16 vCPUs (AMD EPYC, Intel Xeon).", "HSE06 levels in VASP, 4 runs (97 to 103 atoms): 124 to 301 s each on 16 vCPUs (AMD EPYC).", "r²SCAN optical spectrum in VASP, 4 runs (97 to 103 atoms): 440 to 721 s each on 16 vCPUs (AMD EPYC, Intel Xeon).", "r²SCAN response to a field in VASP, with no result: 98 s on 16 vCPUs (AMD EPYC)."]}